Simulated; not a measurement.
{"formula": "Ni3TiSn2(PO4)6", "space_group": "R3", "property": "band gap", "method": {"name": "HSE06, without phonons or spin–orbit coupling, but for the values that name the coupling", "program": "dft", "known_error": "In our tests on 44 magnetic insulators of 3d metals, HSE06 missed the measured gap, mostly an edge of absorption, by 0.7 eV on average, and was usually too wide."}, "notes": ["The least direct gap is taken within one spin.", "HSE06's band edges were sought on its k-mesh, at points where the ground state's bands lie at or near their edges, and where its own levels pointed to a narrower gap. So a place that symmetry doesn't fix is usually taken from those bands, and is only rough.", "Excitations within a partly filled d shell can absorb light far below this gap.", "That is with the moments along c, and is only an estimate, since a magnet's band edges may be other states in the two methods.", "Coordinates of k are in the reciprocal axes of the conventional cell.", "The remaining notes are on the crystal's structure and ground state.", "r²SCAN+U can choose the wrong magnetic order, or give one to a crystal that really has none."], "structure": {"cell": {"a": 8.617, "c": 20.288}, "sites": [["Ni", "3a", 0, 0, 0], ["Ni", "3a", 0, 0, 0.2044], ["Ni", "3a", 0, 0, 0.4971], ["Ti", "3a", 0, 0, 0.701], ["Sn", "3a", 0, 0, 0.3533], ["Sn", "3a", 0, 0, 0.8531], ["P", "9b", 0.0356, 0.3675, 0.2653], ["P", "9b", 0.038, 0.668, 0.7682], ["O", "9b", 0.003, 0.8347, 0.7763], ["O", "9b", 0.0141, 0.1812, 0.2821], ["O", "9b", 0.0151, 0.1975, 0.6594], ["O", "9b", 0.1251, 0.6682, 0.8317], ["O", "9b", 0.1331, 0.4537, 0.204], ["O", "9b", 0.1365, 0.6834, 0.7061], ["O", "9b", 0.162, 0.4918, 0.5913], ["O", "9b", 0.1614, 0.6704, 0.0908]], "relaxed_in": "r²SCAN+U (U = 2.4 eV on Ni and 1.4 eV on Ti)", "starting_structure": "a calculated one from the Alexandria database"}, "values": {"band_gap_eV": 3.54, "gap_type": "between opposite spins", "valence_top_at": "near k = (0, 0, 1.27)", "conduction_bottom_at": "Γ", "least_direct_gap_eV": 3.61, "least_direct_gap_at": "near k = (0, 0, 0.24)", "band_gap_with_spin_orbit_eV": 3.53, "sizes_of_the_largest_moments_within_atomic_spheres_μB": {"Ni": 1.73}}, "ground_state": {"method": "r²SCAN+U", "program": "dft", "energy_above_hull_meV_per_atom": 98, "band_gap_eV": 2.54, "band_gap_with_spin_orbit_eV": 2.53, "magnetic_order": "ferrimagnetic"}, "notes_on_the_results": {"notes": ["The valence top is in the majority spin, and the conduction bottom in the other.", "The gap with spin–orbit coupling is HSE06's, less the 0.01 eV that the coupling takes from the gap in r²SCAN+U on this structure."]}, "run_times": {"this_property": ["HSE06 single point with band energies (36 atoms, 16 k-points, bands at 5 k-points, spin-polarised): 2.5 min on 16 vCPUs (AMD EPYC)."]}}